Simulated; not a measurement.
{"property": "core-level binding energies and their shifts (XPS)", "surface": "Ru(0001), with a full layer of H in fcc hollows", "species": "Cl (chlorine atom), adsorbed whole. It is bonded to 3 Ru of the surface, in a hollow with an atom of the next layer beneath it. Within the slab 3 Ru–H bonds formed.", "structure_from": "r²SCAN+rVV10 in our DFT code relaxed it, after a search with a learned potential. It's the lowest structure found in which the adsorbate stays whole, and its reactions, which may lead lower, weren't searched for. In that functional it lies at -2.47 eV from the clean slab and the free adsorbate.", "series": ["Core levels after adsorption of single atoms on Ru(0001), with a full layer of H in fcc hollows, changing the element", "Core levels after adsorption of Cl on Ru(0001), changing how the surface is ended"], "slab": "The slab was cut from the bulk crystal, with 4 atomic layers. The lowest 2 are held at the bulk's places. Here its cell has 64 Ru, 16 H and Cl in all, on 1.01 nm², which makes 0.99 of the added species per nm².", "definition": "A binding energy is the energy that takes one electron out of that atom's core shell, with the other electrons relaxed and the nuclei held, as in the main line of an X-ray photoelectron spectrum (XPS). It counts from the Fermi level. For a shift from a gas, the clean face's work function is added. A shift is this line less the other, so that a positive one is a higher binding energy. Its initial-state part is the change in the depth of the shell's Kohn–Sham level without a hole, and its final-state part is the rest, which is negative where the hole is better screened. Satellites, multiplets and vibrations are left out.", "method": "Plane-wave PAW DFT in VASP 6.6.1, in r²SCAN, RPBE and PBEsol, all on that one structure, with a cutoff of 450 eV, real-space projectors, Gaussian smearing of 0.15 eV, a shifted 3×3 mesh, and the Coulomb kernel cut off across the vacuum. The PAW files are Ru, H and Cl_GW. Each energy is the difference of two self-consistent total energies, with and without the hole (ΔSCF). The hole is spherical and has no spin, and the rest of the core is frozen. The runs have no spin. The electron goes to the Fermi level. Our own classical correction, for a charge and its mirror image with the calculated dipole, takes out the repulsion of the hole's periodic images. Charges are Bader's, from critic2, and count the hole's own. They're only a rough guide to a shift, since a hole makes its atom's basin swell, and the border between two atoms of one element moves easily. So a species' gain of Bader electrons overstates what the hole draws from the slab, most of all where its atom is bonded to the surface. A bond here is a distance within about 0.4 Å of the sum of two covalent radii.", "scale": "The calculation gives only differences, so each functional is made to match one measured line of each element, which no shift depends on: Cl 2p3/2 at 207.39 eV in HCl gas (as given by Beach, 1985); Ru 3d5/2 at 280 eV from the Fermi level in ruthenium (as given by the X-Ray Data Booklet).", "known_errors": "Our lab check was on faces of metals, clean and with atoms or small molecules. r²SCAN missed 19 measured shifts of the substrate's own top atoms by 0.07 eV on average, or 20% of their mean size (RPBE by 0.06 eV and PBEsol by 0.06 eV), and by 0.1 at most, and had the right sign in 15 of the 15 of 0.2 eV or more. It missed 34 binding energies by 0.20 eV on average, or 0.05% (RPBE by 0.26 eV and PBEsol by 0.27 eV), and by 0.7 at most. In a change of those from one species or surface to another it missed by 0.29 eV, or 23% of the changes' mean size. That met our own marks. On the molecules by which we chose the PAW files, r²SCAN's shifts differed on average from those of all-electron PySCF, whose whole core relaxes, by 0.09 eV for Cl (3%; 7 molecules; 0.03 eV in the final-state part alone) and 0.34 eV for Ru (5%; 3 molecules; 0.07 eV in the final-state part alone). In tests on Al, Cu or Ru, a line moved by 0.02 eV on average and 0.07 at most with the holes twice as far apart, at the same coverage (6 holes, in PBEsol); by 0.01 eV on average and 0.02 at most with a finer k-mesh (6 holes, in PBEsol); by 0.04 eV on average and 0.14 at most with a cutoff of 600 eV and exact projectors (6 holes, in r²SCAN). At the top of a tall species the holes' distance moved one by 0.11 eV. No thicker slab of a metal was tested. No shift of a surface species from a free molecule was checked against measurements, and such a one also has the error of the face's vacuum level. The lines are for this coverage, and include the field of the species in the other cells. In three PBEsol tests outside metals, a quarter of the coverage moved a line by 0.14 to 0.37 eV, or 14 to 27% of the species' change to the vacuum level. A line also depends on its structure: bonds 0.02 Å shorter moved one molecule's Hf 4f by 0.22 eV.", "substrate": {"about": "Its own lines are of a hole in a supercell of 96 atoms of the bulk crystal, at the slab's calculated lattice. The scales' crystals have lattices of their own, so even a pure metal's line can differ a little from the one that sets its scale.", "binding_energy_eV": {"Ru 3d5/2": {"r²SCAN": 279.99, "RPBE": 280.0, "PBEsol": 279.99}}, "clean_face's_work_function_eV": {"r²SCAN": 5.0, "RPBE": 4.84, "PBEsol": 5.03}, "work_function_with_the_species_in_r²SCAN_eV": 5.01}, "lines": [{"line": "Cl 2p3/2", "atom": "Cl1", "which_is": "Cl, bonded to 3 Ru of the surface", "atoms_like_it_with_itself": 1, "bond_lengths_ang": {"surface Ru": [2.51, 2.51, 2.52]}, "height_over_the_clean_face's_outermost_heavy_atom_ang": 2.0, "binding_energy_eV": {"r²SCAN": 198.38, "RPBE": 198.46, "PBEsol": 198.55}, "shifts": [{"from": "free HCl's Cl bonded to H", "eV": {"r²SCAN": -4.0, "RPBE": -4.09, "PBEsol": -3.81}, "initial-state_part_in_r²SCAN_eV": 0.63, "final-state_part_in_r²SCAN_eV": -4.63}], "in_r²SCAN": {"bader_charge_without_and_with_the_hole_e": [-0.44, -0.01], "species'_gain_of_bader_electrons_with_the_hole": 0.58, "correction_for_the_hole's_images_already_included_eV": -0.01}}, {"line": "Ru 3d5/2", "atom": "Ru2", "which_is": "surface Ru bonded to 3 H and 9 Ru, and to Cl of the species", "atoms_like_it_with_itself": 3, "bond_lengths_ang": {"H": [1.87, 1.87, 1.88], "Ru": "2.63 to 2.74", "species Cl": [2.51]}, "height_over_the_clean_face's_outermost_heavy_atom_ang": 0.1, "binding_energy_eV": {"r²SCAN": 279.81, "RPBE": 279.83, "PBEsol": 279.81}, "shifts": [{"from": "the substrate's own line", "eV": {"r²SCAN": -0.19, "RPBE": -0.17, "PBEsol": -0.18}, "initial-state_part_in_r²SCAN_eV": -0.1, "final-state_part_in_r²SCAN_eV": -0.09}], "in_r²SCAN": {"bader_charge_without_and_with_the_hole_e": [0.25, -0.07], "correction_for_the_hole's_images_already_included_eV": 0.0}}, {"line": "Ru 3d5/2", "atom": "Ru3", "which_is": "surface Ru bonded to H and 12 Ru", "atoms_like_it_with_itself": 3, "bond_lengths_ang": {"H": [1.97], "Ru": "2.59 to 2.75"}, "height_over_the_clean_face's_outermost_heavy_atom_ang": -2.1, "binding_energy_eV": {"r²SCAN": 280.07, "RPBE": 280.07, "PBEsol": 280.07}, "shifts": [{"from": "the substrate's own line", "eV": {"r²SCAN": 0.08, "RPBE": 0.08, "PBEsol": 0.07}, "initial-state_part_in_r²SCAN_eV": 0.11, "final-state_part_in_r²SCAN_eV": -0.03}], "in_r²SCAN": {"bader_charge_without_and_with_the_hole_e": [0.06, -0.25], "correction_for_the_hole's_images_already_included_eV": 0.0}}], "agreement_of_the_functionals": {"shifts_whose_sign_they_agree_on": 2, "shifts_whose_sign_they_disagree_on": 0, "other_shifts_within_0.1_eV_of_zero_in_one_or_more": 1, "their_mean_span": "0.10 eV, or 7% of the shifts' mean size"}, "clean_face's_top_atoms'_binding_energies_in_r²SCAN_eV": ["Ru bonded to 3 H and 9 Ru, 0.0 Å deep: 279.77", "Ru bonded to 12 Ru, 2.1 Å deep: 280.10"], "structure": {"about": "In Å, with z along the outward normal. The atoms with lines are numbered, and the rest of the species and the slab's nearest atoms follow.", "cell_ang": [[10.788, 0.0, 0.0], [-5.394, 9.343, 0.0], [0.0, 0.0, 19.0]], "atoms": ["Cl1 0.00 0.00 0.00", "Ru2 1.36 0.79 -1.95", "Ru3 -1.38 -0.79 -4.13", "H 2.75 0.00 -0.98", "H 1.36 2.39 -0.98", "H -0.01 0.01 -2.97", "Ru -0.01 -1.58 -1.95", "Ru -1.37 0.79 -1.95", "Ru -2.71 -1.55 -6.23", "Ru -0.01 -1.55 -6.23", "Ru -1.36 0.78 -6.23", "Ru 2.69 1.56 -4.09", "Ru -2.74 -1.57 -2.01", "Ru -4.05 -0.77 -4.12", "Ru -2.70 -3.11 -4.12", "Ru 1.36 -0.79 -4.13", "Ru 4.05 0.78 -2.01", "Ru 2.70 3.13 -2.01", "Ru -2.71 1.56 -4.09", "Ru -0.01 -3.11 -4.09", "Ru -0.01 1.59 -4.13", "Ru 2.72 -1.57 -2.01", "Ru -0.01 3.16 -2.01", "H -1.39 -2.37 -0.98", "H 1.38 -2.38 -0.98", "H -2.76 0.00 -0.98", "H -1.38 2.39 -0.98"]}, "run_times": ["the ground state of a slab in VASP, in PBEsol and then RPBE and then r²SCAN (81 atoms): 1,883 s on 16 vCPUs (AMD EPYC).", "a core hole of a slab in VASP, in PBEsol and then RPBE and then r²SCAN, 3 runs (81 atoms): 1,169 to 1,850 s each on 16 vCPUs (AMD EPYC)."]}